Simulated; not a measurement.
{"formula": "TiTa6Ru5", "space_group": "Cmmm", "property": "optical response and colour of a metal", "method": {"name": "r²SCAN", "program": "dft", "known_error": "In our tests on 21 metals, its reflectance near 633 nm missed the measured one by 4 percentage points in the median, but by 19 to 28 in copper, TiN and AuAl₂, and in an earlier test by 38 in VN."}, "notes": ["The spectrum is that of independent particles, without local fields or spin–orbit coupling. The free electrons' damping isn't calculated, but taken as 0.1 eV. The transitions between bands are smeared by 0.1 eV, and their lifetimes, which would smooth peaks and dips, are left out.", "A reflectance is a flat surface's at normal incidence, and the colour is that of its mirror reflection in daylight. They and ε are means over polarisations. The film is free-standing and has that mean ε, and the sunlight is AM1.5G. The sphere is far smaller than the wavelength, and a value for a range is a mean over photon energy.", "The lowest plasmon is taken as the first energy at which ε₁ rises through zero with an ε₂ under 2, or under 5 if that zero is sharp. The strongest peak of energy loss can lie far higher. Over 8 eV ε₁ often grazes zero, so the plasmon can be many eV wide, and another zero could have counted. Its energy hasn't been tested against measurement."], "values": {"unscreened_plasma_energy_of_free_electrons_eV": 3.38, "least_unscreened_plasma_energy_over_polarisations_eV": 2.94, "polarisation_of_plasmon_and_onset": "along c", "lowest_plasmon_eV": 16.22, "interband_onset_eV": null, "reflectance_percent": {"450 nm": 56, "550 nm": 56, "633 nm": 59, "650 nm": 59}, "permittivity_at_633_nm": {"ε1": 2.2, "ε2": 30}, "interband_ε2": {"0.5 eV": 82, "0.75 eV": 60, "1 eV": 49, "1.25 eV": 43, "1.5 eV": 38, "2 eV": 29, "3 eV": 21, "5 eV": 15}, "colour_CIELAB": {"L*": 80, "a*": 2, "b*": 1, "C*": 2}, "sunlight_absorbed_by_an_opaque_piece_percent": 39, "daylight_through_a_10_nm_film_percent": 16, "width_of_hyperbolic_range_eV": 0.0, "absorption_of_a_small_sphere_in_water_um2_per_um3": {"400 to 700 nm": 10, "700 to 1350 nm": 3.6}, "mean_interband_ε2_from_800_to_2500_nm": 52}, "structure": {"cell": {"a": 4.451, "b": 13.415, "c": 6.34}, "sites": [["Ti", "2a", 0, 0, 0], ["Ta", "4l", 0, 0.5, 0.2487], ["Ta", "8n", 0, 0.1647, 0.2477], ["Ru", "2d", 0, 0, 0.5], ["Ru", "4i", 0, 0.3306, 0], ["Ru", "4j", 0, 0.332, 0.5]], "relaxed_in": "r²SCAN", "starting_structure": "a calculated one from the Alexandria database"}, "ground_state": {"method": "r²SCAN", "program": "dft", "energy_above_hull_meV_per_atom": 99, "magnetic_order": "none"}, "notes_on_the_results": {"notes": ["The free electrons' plasma energy is 3.38 eV (3.2 along a, 2.9 along b and 3.9 along c). The plasmon is given for light polarised along c, where the crystal conducts best. That polarisation's ε₁ first rises through zero at 1.01 eV, but with an ε₂ of 43 that is too damped to count as a plasmon. The lowest zero that is sharp, or has little loss, is the plasmon at 16.22 eV.", "For light polarised along c, the ε₂ of the transitions between bands is already over 1 at 0.3 eV, the lowest energy that is looked at, so no onset is given. A clear window, in which it stays under 1 just above the plasmon, is looked for only where the plasmon lies under 5 eV.", "The absorption of a small sphere of it in water has no strong, clear peak between 0.5 and 5 eV, but rises to 36 μm² per μm³ by 5 eV. The sphere's plasmon needs ε₁ near −3.5 and a small ε₂.", "From 0.44 eV to 1.00 eV, ε₁ is negative for one polarisation and positive for another, and that is the widest of several such stretches. But to count as hyperbolic it has to be larger in size than ε₂ in both, and no such range is 0.05 eV wide. Within that stretch it comes nearest at 0.71 eV, where ε is −4.4 + 70i along a, 15 + 68i along b and −17 + 59i along c."]}, "run_times": {"this_property": ["r²SCAN single point with independent-particle optics (12 atoms, 320 k-points, 80-point k-mesh for the optics, 205 bands, k·p interpolation between the k-points): 3.4 min on 4 vCPUs (Intel Xeon)."]}}